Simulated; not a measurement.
{"formula": "TiB2", "space_group": "P6/mmm", "property": "the elastic constants, and the bulk, shear and Young's moduli", "method": {"name": "small strains, starting from the crystal as relaxed in vdW-DF2", "program": "VASP 6.6.1", "run_in": "vdW-DF2", "as_run": ["VASP strained the relaxed crystal, in vdW-DF2."], "in_general": "The cell is strained slightly along each independent direction, its atoms are relaxed, and the elastic constants are read from the stresses, in the ground state's own method and magnetic order. The moduli are Hill's means for a dense polycrystal at 0 K. They say how a perfect crystal gives at first, and nothing of when it yields or breaks. Our DFT code, VASP or ABINIT gives the forces and stresses, and our own scripts fit the constants to them. Outside our DFT code they also relax the atoms, and they correct VASP's stress for its cutoff."}, "notes": ["VASP strained the relaxed crystal, in vdW-DF2."], "structure": {"cell": {"a": 3.044, "c": 3.303}, "sites": [["Ti", "1a", 0, 0, 0], ["B", "2d", "1/3", "2/3", 0.5]], "relaxed_in": "vdW-DF2", "starting_structure": "a measured one from the Crystallography Open Database"}, "values": {"bulk_modulus_in_GPa": 232, "shear_modulus_in_GPa": 229, "Young's_modulus_in_GPa": 517}, "notes_on_the_results": {"notes": ["Elastic constants in GPa (atoms relaxed under strains of about 2%, x along a and y in the plane of a and b): C₁₁ = 599, C₁₂ = 67.6, C₁₃ = 95.4, C₃₃ = 401, C₄₄ = 225.", "A polycrystal, by Hill's mean: bulk modulus 232 GPa, shear modulus 229 GPa, Young's modulus 517 GPa, Poisson's ratio 0.13."]}, "run_times": {"this_calculation": ["The learned potential PET-OMat, finite-difference Hessian to precondition DFT's relaxation, 4 runs (3 atoms): 1 to 18 s each on 4 vCPUs, summing to 30 s.", "VASP, vdW-DF2 relaxation in a fixed cell for the elastic constants, 4 runs (3 atoms, 12,672 k-points): from 53 s (1 step) to 5.7 min (3 steps) on 16 vCPUs, summing to 12 min.", "Together these used 3.3 vCPU-hours."]}}